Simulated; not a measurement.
{"material": "amorphous In₅₅Ga₂₁Sn₁₄W₁₀ oxide", "nominal_atomic_percent": {"Ga": 7.72, "In": 20.22, "O": 63.24, "Sn": 5.15, "W": 3.68}, "how_its_cells_were_made": "The learned potential PET-MAD-S 1.6 cooled 6 melts of about 100 atoms (starting temperature 3100 to 3500 K) at 70 to 200 K/ps, with its pressure corrected to DFT's, to 45% of their starting temperature, and then to 300 K in a few ps. VASP, in r²SCAN+rVV10 without spin, then relaxed each glass's atoms and volume at 0 K. Springs kept the hot anions from pairing. So fast a quench leaves more disorder than a real glass has, and the composition may really crystallise or unmix.", "cell": "Number 5 of 6. One cell's values scatter about the glass's.", "atoms_in_the_cell": {"Ga": 8, "In": 20, "O": 63, "Sn": 6, "W": 3}, "structure": {"method": "A learned potential's quench, last relaxed in r²SCAN+rVV10 by our DFT code.", "cubic_cell_side_angstrom": 10.955, "positions_angstrom": {"Ga": [[9.78, 8.06, 2.61], [4.36, 4.99, 8.04], [8.55, 2.91, 10.95], [3.66, 8.93, 1.68], [7.58, 4.63, 2.11], [9.04, 3.26, 4.86], [4.92, 10.62, 7.61], [6.21, 5.35, 10.17]], "In": [[6.05, 8.65, 3.68], [10.61, 4.19, 1.97], [0.6, 7.23, 8.1], [9.82, 1.79, 7.95], [9.31, 5.35, 9.6], [0.63, 2.33, 10.5], [9.55, 0.53, 2.4], [6.9, 0.2, 0.24], [6.46, 2.62, 8.58], [3.57, 8.1, 9.38], [3.52, 2.32, 1.9], [4.77, 5.78, 2.66], [7.06, 7.76, 0.71], [6.26, 5.17, 5.57], [0.06, 9.5, 5.29], [6.79, 8.1, 8.44], [3.41, 0.19, 4.31], [1.04, 4.1, 7.13], [2.36, 1.12, 7.13], [0.98, 2.24, 4.5]], "O": [[10.03, 7.04, 4.39], [9.43, 10.86, 6.04], [3.71, 9.57, 10.89], [9.24, 10.65, 0.45], [4.4, 9.88, 3.06], [2.77, 2.25, 10.76], [1.0, 8.73, 9.76], [10.39, 2.95, 6.2], [4.66, 1.82, 3.58], [4.94, 1.0, 0.81], [6.4, 5.69, 1.06], [6.73, 9.29, 10.34], [0.89, 4.25, 3.65], [0.1, 6.47, 2.18], [1.63, 8.14, 4.86], [4.79, 4.08, 9.83], [10.28, 8.45, 0.7], [5.97, 6.65, 4.15], [0.94, 0.21, 0.08], [5.12, 7.77, 1.79], [10.23, 8.23, 6.84], [3.09, 6.32, 4.03], [10.07, 2.24, 1.08], [1.14, 4.19, 0.42], [5.6, 3.93, 7.17], [2.09, 1.29, 2.98], [8.28, 4.75, 5.78], [5.23, 0.97, 8.93], [0.17, 6.29, 9.93], [2.95, 10.74, 8.57], [2.84, 6.6, 10.73], [7.75, 6.82, 9.86], [2.52, 7.8, 7.49], [7.42, 0.43, 2.28], [1.46, 0.13, 5.46], [2.31, 2.86, 5.99], [4.32, 8.58, 5.41], [2.56, 4.73, 8.56], [6.88, 10.36, 7.29], [8.96, 4.31, 3.29], [7.93, 8.1, 2.51], [4.94, 8.9, 8.1], [7.17, 2.95, 1.36], [7.53, 1.93, 4.79], [7.47, 4.18, 9.54], [7.77, 1.56, 9.95], [7.88, 1.81, 7.2], [0.95, 2.12, 8.37], [10.25, 9.7, 3.35], [7.36, 7.13, 6.71], [6.19, 4.15, 3.49], [7.03, 10.22, 4.67], [9.88, 3.21, 9.52], [3.71, 4.37, 1.56], [1.99, 8.32, 1.88], [1.35, 5.91, 6.07], [4.26, 5.99, 6.41], [5.17, 6.49, 9.06], [10.18, 5.58, 7.64], [10.13, 10.72, 8.87], [4.25, 0.54, 6.18], [9.0, 4.76, 0.7], [10.03, 1.87, 3.86]], "Sn": [[6.5, 2.07, 3.05], [1.02, 7.29, 0.49], [3.74, 0.53, 10.24], [9.17, 6.55, 6.16], [2.95, 4.54, 10.61], [1.0, 6.21, 4.06]], "W": [[7.72, 0.31, 5.96], [10.68, 10.04, 10.43], [3.16, 7.33, 5.75]]}}, "density": {"method": "The volume that VASP's r²SCAN+rVV10 gave after the learned potential's quench.", "known_error": "It was 4% from the measured density (root mean square) in 45 oxide glasses and dense films.", "g_per_cm3": 6.47}, "thermal_conductivity": {"method": "Calculated by the harmonic theory of Allen and Feldman, in r²SCAN+rVV10 without spin, by our plane-wave PAW DFT code. That relaxed the cell's atoms again at its volume, to 0.003 eV/Å, and found its force constants by perturbation theory, at 500 eV and Γ. They were interpolated to 4×4×4 wavevectors, with the long-ranged forces of the Born charges. A mode's diffusivity sums its couplings to the others by the heat flux, and we gave that sum's delta function a Gaussian's standard deviation of 1 meV, which is four spacings of the lower half of the modes. The modes have Bose–Einstein statistics, and the structure is frozen at every temperature. Anharmonicity, the long free paths of sound waves, any electrons' heat and a film's interfaces are left out.", "known_error": "It usually reads low, and it failed its check on films. For about 55 bulk oxide glasses at room temperature, it gave a median 0.8 of the measured value, and 0.65 to 1.1 for eight in ten. About a quarter of those were measured as diffusivities, which we multiplied by our own heat capacities. For 19 oxide and nitride films the median was 0.8 too, but that range was 0.5 to 1.6, and it predicted the changes between one laboratory's films no better than assuming none. In–Zn and In–Ga–Zn oxides read 0.45 to 0.75, and no oxide of Hf or Zr could be checked. Other temperatures are nearly unchecked, and the cold values can be much lower still, as Si₃N₄'s was at 100 K.", "at_300_k_w_per_m_k": 0.725, "along_x_y_and_z_at_300_k_w_per_m_k": [0.705, 0.673, 0.797], "by_temperature_w_per_m_k": {"100 K": 0.402, "150 K": 0.528, "200 K": 0.617, "250 K": 0.681, "300 K": 0.725, "400 K": 0.78, "500 K": 0.81, "600 K": 0.828}}, "dielectric_response": {"method": "Perturbation theory in r²SCAN+rVV10 by our DFT code, on a shifted 2×2×2 mesh, with the ions' part from the harmonic modes at Γ. One soft mode can dominate that part in a cell.", "known_error": "These weren't themselves checked against measurements. In 356 oxide cells both constants were a median 2% above those of a method in VASP, whose static constant erred by about 25% against measured oxides. That one was 1.6 to 1.8 times too high for five of nine films with much La or Zr, and only 0.4 to 0.6 of the four highest measured constants, those of Nb₂O₅, SrTa₂O₆, LaLuO₃ and a bismuth borate.", "electronic_dielectric_constant": 4.18, "static_dielectric_constant": 14.2, "mean_born_charges_e": {"Ga": 3.03, "In": 3.35, "O": -2.09, "Sn": 3.94, "W": 5.57}}, "notes_on_the_results": {"remarks": ["1 of the 6 melts showed Bragg peaks at first, and ended amorphous only when cooled again, faster."]}, "run_times": ["r²SCAN+rVV10 relaxation, perturbation theory with a field and Allen–Feldman sums in our DFT code (100 atoms): 654 s on 16 vCPUs (AMD EPYC)."]}